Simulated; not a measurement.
{"formula": "CuAuTe", "space_group": "C2/m", "property": "electric field gradients and quadrupole couplings", "method": {"name": "r²SCAN+rVV10", "program": "dft", "known_error": "These runs use's own PAW data, which differ from the ground state's."}, "notes": ["The gradients are for atoms at rest. Vzz is the tensor's principal value of largest size. A coupling is the size of eQVzz/h, for the isotope's tabulated quadrupole moment Q (Stone, IAEA, INDC(NDS)-0833, 2021).", "Spin–orbit coupling is left out, which can move the gradients at and beside Au and Te. In our tests it moved some heavy elements' by next to nothing, and Bi's in Bi₂Se₃ by over half."], "caution": "Some of these results are doubtful; see the notes after them.", "structure": {"cell": {"a": 8.963, "b": 3.721, "c": 8.022, "beta": 106.08}, "sites": [["Cu", "4i", 0.1322, 0, 0.115], ["Au", "4i", 0.4343, 0, 0.1418], ["Te", "4i", 0.1974, 0, 0.6839]], "relaxed_in": "r²SCAN+rVV10", "starting_structure": "a calculated one from the Alexandria database"}, "values": {"sites": {"Cu": {"Vzz_1e21_V_per_m2": -1.38, "asymmetry": 0.32, "isotope": "63Cu", "quadrupole_coupling_size_MHz": 7.34, "highest_NQR_line_MHz": 3.73}, "Au": {"Vzz_1e21_V_per_m2": 14.7, "asymmetry": 0.7, "Vzz_axis": "at 72° to its shortest bond (to Cu)", "isotope": "197Au", "quadrupole_coupling_size_MHz": 195, "highest_NQR_line_MHz": 105}, "Te": {"Vzz_1e21_V_per_m2": -15.0, "asymmetry": 0.54}}}, "ground_state": {"method": "r²SCAN+rVV10", "program": "dft", "energy_above_hull_meV_per_atom": 95, "magnetic_order": "none"}, "notes_on_the_results": {"notes": ["By Löwdin's projections in the DFT code, Au's d orbitals hold 9.73 electrons, and dxy + dx²−y² − (dxz + dyz)/2 − dz² is −0.11, with z along the axis of Vzz. These counts move charge from anions to cations, so they compare only between sites with like neighbours, and to about 0.03 electron. A positive imbalance makes Vzz more positive, but uneven p orbitals, which aren't counted, often outweigh it.", "The gradient at Au is less sure than the known error says. Those of linear gold(I) were 11 to 38% too small, and those of square-planar gold(III) up to 1.9 mm/s off, most of all where the measured one is near zero.", "At Cu and Te, a coarser mesh of k-points may change the gradient by up to a quarter, or by 0.04 × 10²¹ V/m² where it is small.", "The remaining notes are on the crystal's structure and ground state.", "Started from a learned potential's guess instead, DFT relaxes the crystal into another form, with space group C2/m and 20.78 Å³ per atom, which is 7 meV per atom lower, and which the energy above the hull doesn't count."]}, "run_times": {"this_property": ["r²SCAN+rVV10 single point with electric field gradients (6 atoms, 3,240 k-points): 31 s on 16 vCPUs (Intel Xeon).", "r²SCAN+rVV10 single point with electric field gradients on a coarser k-mesh as a check (6 atoms, 1,512 k-points): 73 s on 4 vCPUs (Intel Xeon).", "r²SCAN+rVV10 single point (6 atoms, 768 k-points): 16 s on 16 vCPUs (AMD EPYC).", "Together these used 17 vCPU-minutes."]}}